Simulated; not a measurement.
{"formula": "RbBiCoF6", "space_group": "P3", "property": "refractive index and optical absorption", "method": {"name": "r²SCAN+U by independent particles, moved to HSE06's gap, without excitons, local fields, phonons or spin–orbit coupling", "program": "dft", "known_error": "We have no test on magnets, and in our tests on 54 other crystals with direct gaps over 1.2 eV, it missed the refractive index measured below the gap by 3% on average."}, "notes": ["In a magnet one shift for all transitions is crude, and those within an ion's own shell, which colour many such crystals, are missing. If p, d or f levels of Bi form a band edge, spin–orbit coupling mixes them, which can brighten a weak or forbidden transition, though not one that parity forbids.", "Spin–orbit coupling, which is left out, narrows the band gap by an estimated 0.30 eV, and may move the onsets by as much.", "The onsets share the error of HSE06's gap. In our tests on 44 magnetic insulators of 3d metals, HSE06 missed the measured gap, mostly an edge of absorption, by 0.7 eV on average, and was usually too wide.", "Coordinates of k are in the reciprocal axes of the conventional cell.", "The remaining notes are on the crystal's structure and ground state.", "In our tests on five chlorides and bromides, the gap in r²SCAN with a U was up to 1.5 eV too narrow. We have tested no fluoride, whose gap may be several eV too narrow.", "With spin–orbit coupling a gap in r²SCAN+U is usually too narrow, so it needn't be nearer the real one than the gap without.", "r²SCAN+U can choose the wrong magnetic order, or give one to a crystal that really has none."], "caution": "The crystal's structure or ground state is in some doubt; see the notes after the results.", "values": {"refractive_index_at_long_wavelengths": 1.57, "electronic_permittivity": 2.46, "refractive_index_at_589_nm": 1.59, "refractive_index_at_589_nm_by_polarisation": {"across c": 1.61, "along c": 1.55}, "birefringence_at_long_wavelengths": 0.052, "birefringence_at_589_nm": 0.056, "abbe_number": 46, "onset_of_direct_absorption_at_1_per_μm_eV": 4.99, "onset_above_band_gap_eV": 0.21, "onset_of_direct_absorption_at_10_per_μm_eV": 6.41, "direct_absorption_at_589_nm_per_μm": 0, "efficiency_of_an_ideal_solar_cell_0.5_μm_thick_by_direct_absorption_percent": 0.0}, "structure": {"cell": {"a": 5.802, "c": 5.282}, "sites": [["Rb", "1a", 0, 0, 0], ["Bi", "1b", "1/3", "2/3", 0.4933], ["Co", "1c", "2/3", "1/3", 0.4057], ["F", "3d", 0.0194, 0.4417, 0.2121], ["F", "3d", 0.3442, 0.2803, 0.6018]], "relaxed_in": "r²SCAN+U (U = 2.3 eV on Co)", "starting_structure": "a calculated one from the Alexandria database"}, "ground_state": {"method": "r²SCAN+U", "program": "dft", "energy_above_hull_meV_per_atom": 74, "magnetic_order": "ferromagnetic", "kind_of_order_is_decided_in_this_method": false}, "notes_on_the_results": {"notes": ["Every transition is moved up by 0.94 eV, which makes the least direct gap 4.96 eV, as in HSE06. The band gap in HSE06 is 4.77 eV, and without phonons nothing is absorbed between the two.", "The transition across r²SCAN+U's least direct gap, at a point near k = (0.66, −0.33, 0.05), is forbidden or nearly so: its Kane energy 2|p|²/m is under 0.01 eV. The first transition at that point whose mean Kane energy is 1 eV or more lies 2.00 eV higher.", "The polarisations' onsets lie close together: their spread, from where one reaches 1 per μm to where all do, is 0.03 eV.", "Up to 12 eV, the mean ε₂, smoothed by 0.1 eV, has peaks of 1.8 at 7.4 eV, 2.5 at 8.1 eV and 2.6 at 9.4 eV.", "The remaining notes are on the crystal's structure and ground state.", "The magnetic order is undecided, since the lowest states are too close to rank with confidence.", "The gap depends on the order: in r²SCAN+U and on the same k-points, another state, with opposed spins and no net moment, has a gap that is 0.13 eV wider."]}, "run_times": {"this_property": ["HSE06 single point with band energies (9 atoms, 4×4×4 k-mesh, bands at 2 k-points, spin-polarised): 65 s on 16 vCPUs (Intel Xeon).", "r²SCAN+U single point with independent-particle optics (9 atoms, 384 k-points, 80 bands, k·p interpolation between the k-points, spin-polarised): 64 s on 16 vCPUs (Intel Xeon).", "r²SCAN+U single point with independent-particle optics (9 atoms, 384 k-points, 1 k-point for the optics, 23 empty bands, spin-polarised): 75 s on 16 vCPUs (Intel Xeon).", "Together these used 54 vCPU-minutes."]}}